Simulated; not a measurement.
{"material": "amorphous SiO₂/largely crystalline HfO₂ with an oxide layer of 75% B and 25% Ti", "family": "dipole layers between amorphous silica and largely crystalline hafnia", "design": {"dopant": "B", "codopant": "Ti", "share": 25}, "added_cations_1e14_per_cm2": {"B": 5.44, "Ti": 1.81}, "method": "Learned potentials made this structure. NEP89 quenched the two films, and PET-MAD relaxed them, and then, with every mass set to 25 u, melted the middle of the stack at 5000 K, held it at 3200 K for 4.5 ps, cooled it to 1400 K in 9 ps and then to 100 K, and relaxed it. r²SCAN at 500 eV (PAW, Γ point, dipole correction) then relaxed it for up to 12 steps, towards 0.12 eV/Å. Atoms tagged 0 stayed where the potentials put them, and those tagged 2 moved as one body. The undoped stacks' and crystalline oxides' values were calculated beforehand in the DFT code, with the same PAW files. A threshold shift is the vacuum step of a blank, which is the same stack with a layer of HfO₂, less this stack's.", "check_against_measurements": "This method missed its check: for six elements, differences between mean shifts were 0.32 V off, where 0.25 was allowed and predicting no change gives 0.44. That supports a large change's direction, and not its size. The other quantities are unchecked. No measured shift was compared for B. Measured with Ti alone, in other stacks: about +0.25 V for 1 nm of its oxide (Maeng et al., Applied Physics Letters 96, 082905, 2010).", "limits": "There is no silicon channel, gate metal or fixed charge, and the layer was put at the interface by hand. The potentials have no explicit long-range electrostatics. PET-MAD's energies favour large dipoles more than r²SCAN's do, so it probably exaggerates differences between layers. The slab's free faces can set its gap. The melt's height is fixed by an assumed volume for each oxide, which the added thickness mostly repeats.", "note": "This is one small glass. Its step scatters from glass to glass by 0.6 to 1.2 V, depending on the layer, so only the mean of many is a prediction. A state's shares are as the DFT code divides it among the atoms, and another division would give other shares.", "zero_of_the_shifts": "The blank only adds HfO₂ to HfO₂, which should shift nothing, yet its vacuum step lies 0.26 ± 0.05 V from that of the stack with no layer, for an unknown cause. So the zero of these shifts is unsure by about that much, and those from the blank were mostly more negative than the measured ones. This layer's mean shift is negative from the blank and positive from the stack with no layer, so the calculation doesn't show which way it moves a threshold.", "threshold_shift_of_all_cells_V": {"mean": -0.088, "standard_error": 0.072, "cells": 128, "mean_from_the_stack_with_no_layer": 0.177}, "r2SCAN": {"vacuum_step_hafnia_less_silica_eV": -2.225, "slab_gap_eV": 3.705, "highest_filled_state_shares": {"O": 0.95, "Si": 0.02, "Hf": 0.01, "B": 0.01, "Ti": 0.01}, "lowest_empty_state_shares": {"O": 0.21, "Si": 0.0, "Hf": 0.05, "B": 0.01, "Ti": 0.74}, "threshold_shift_V": 1.678, "largest_force_left_eV_per_angstrom": 0.083, "dopants": {"B": {"effective_coordination_number": 2.98, "oxygen_bond_angstrom": 1.373, "share_of_its_oxygens_on_Si": 0.12, "share_of_its_oxygens_on_Hf": 0.69}, "Ti": {"effective_coordination_number": 4.37, "oxygen_bond_angstrom": 1.878, "share_of_its_oxygens_on_Si": 0.22, "share_of_its_oxygens_on_Hf": 0.67}}, "Si_O_Si_bridges": 44, "oxygens_on_one_Si": 8, "O_O_bonds": 0}, "structure_from_the_learned_potentials": {"cell_angstrom": [10.5, 10.5, 29.0], "elements": "O O Si Si O O O O O Si O O O Si Si Si O O Si O Si O O Si O Si O Si O O O O O O O Si Si O Si O Si Si Si O O O Si Si O Si O O O O Si O O Si O O O O O O Si O O O O O Si O Hf O O O O Hf Hf Hf O O O O O Hf O Hf O Hf O O O O Hf Hf O O Hf O O O Hf Hf Hf O O O O Hf O O Hf O O Hf Hf O O O O O O O O Hf O Hf O O O O Hf O O O Hf Hf O Hf O O Hf O O B B O O O O O B Ti O O B O O B O O B O Ti", "tags": "010111000101001111101011001110110110000000100001010000011011101101010011221212221111212121112222121211121222112221121122122111121112122122211212111111111111111111111", "positions_angstrom": [[4.548, 9.423, 6.432], [9.863, 3.492, 9.487], [1.286, 8.733, 9.041], [0.612, 2.532, 9.929], [4.08, 1.691, 13.116], [3.486, 0.861, 10.715], [8.358, 1.677, 8.603], [8.595, 7.397, 7.896], [8.01, 4.345, 7.708], [4.566, 6.315, 10.459], [7.079, 8.586, 5.943], [0.291, 1.446, 11.077], [4.397, 6.359, 8.819], [4.321, 5.8, 7.323], [5.542, 8.509, 12.366], [3.494, 0.44, 12.289], [8.839, 8.61, 10.188], [9.06, 4.759, 12.851], [9.539, 5.904, 11.83], [0.946, 1.65, 8.585], [9.348, 7.304, 9.342], [2.76, 8.645, 8.354], [5.936, 1.164, 9.821], [5.616, 3.987, 11.838], [8.089, 6.135, 5.717], [7.242, 4.876, 6.363], [7.107, 9.003, 12.178], [4.455, 1.846, 9.889], [4.54, 9.762, 12.589], [6.336, 0.711, 5.461], [4.961, 7.79, 11.013], [3.17, 5.739, 11.065], [6.229, 2.314, 7.5], [5.406, 7.559, 13.671], [6.068, 0.485, 16.288], [0.662, 1.818, 6.974], [0.393, 9.435, 6.367], [3.767, 2.085, 8.434], [6.037, 2.273, 5.902], [2.039, 2.406, 6.398], [8.977, 3.139, 8.172], [6.831, 1.205, 8.501], [0.664, 10.465, 11.62], [0.237, 0.528, 6.068], [6.647, 10.227, 7.88], [4.456, 2.57, 5.762], [3.451, 2.866, 7.017], [8.68, 8.731, 11.811], [1.895, 8.942, 5.925], [1.918, 4.816, 11.542], [9.952, 2.892, 6.889], [6.951, 3.549, 5.391], [3.434, 4.455, 7.299], [9.718, 8.455, 5.774], [8.378, 7.651, 6.309], [4.787, 3.193, 10.682], [1.738, 3.566, 10.489], [3.227, 8.516, 6.78], [9.783, 9.866, 12.261], [0.633, 5.775, 11.602], [1.937, 0.094, 12.655], [3.613, 6.975, 6.452], [5.788, 5.418, 11.088], [6.544, 3.228, 15.636], [6.135, 9.835, 6.382], [8.942, 6.033, 10.283], [0.512, 7.299, 9.218], [9.164, 7.346, 12.511], [0.296, 9.447, 7.98], [5.799, 5.492, 6.757], [4.94, 7.304, 15.225], [1.259, 9.511, 10.441], [1.402, 0.205, 22.079], [5.237, 8.96, 21.6], [0.403, 9.051, 17.453], [0.034, 0.209, 23.552], [1.001, 7.29, 19.97], [9.239, 1.955, 23.18], [1.401, 7.205, 22.078], [9.239, 8.954, 23.182], [9.185, 7.108, 18.865], [6.321, 3.679, 20.078], [4.106, 8.588, 15.803], [2.482, 0.792, 15.87], [5.282, 7.208, 23.558], [7.278, 7.348, 17.829], [8.094, 0.205, 23.608], [5.227, 5.448, 19.545], [2.514, 1.955, 21.796], [0.075, 5.538, 19.362], [1.049, 3.693, 20.0], [8.532, 9.041, 17.172], [0.034, 7.208, 23.553], [8.094, 3.706, 23.607], [3.986, 8.954, 23.183], [6.65, 7.206, 22.084], [6.68, 5.35, 18.045], [10.487, 5.461, 21.595], [2.26, 3.431, 18.224], [7.762, 1.956, 21.796], [3.737, 0.314, 19.925], [9.214, 3.833, 18.811], [7.767, 3.806, 17.205], [1.402, 3.706, 22.079], [4.818, 8.811, 19.526], [8.093, 7.204, 23.609], [5.282, 0.207, 23.557], [7.763, 5.456, 21.795], [1.067, 1.836, 18.274], [5.104, 2.114, 19.512], [7.764, 8.955, 21.796], [5.282, 3.707, 23.559], [3.986, 5.455, 23.184], [6.513, 2.233, 18.003], [1.367, 5.198, 17.95], [3.987, 1.954, 23.185], [7.342, 0.271, 17.904], [4.03, 7.038, 19.285], [10.487, 8.96, 21.596], [5.236, 5.46, 21.601], [3.832, 3.958, 19.462], [0.034, 3.707, 23.551], [2.841, 3.706, 23.607], [6.477, 7.25, 19.899], [8.782, 1.788, 16.899], [10.082, 2.085, 19.431], [3.993, 2.208, 17.736], [6.651, 0.204, 22.085], [6.365, 0.384, 19.798], [9.841, 7.536, 15.903], [0.955, 5.943, 15.082], [2.842, 0.205, 23.607], [2.485, 4.722, 14.889], [10.487, 1.96, 21.594], [2.515, 8.956, 21.792], [1.353, 10.336, 19.895], [9.238, 5.455, 23.181], [6.65, 3.706, 22.084], [5.235, 1.961, 21.6], [2.422, 9.374, 16.32], [8.903, 2.201, 14.505], [2.841, 7.205, 23.606], [10.28, 8.871, 19.433], [2.514, 5.456, 21.794], [1.4, 8.274, 15.074], [0.586, 7.211, 15.31], [1.507, 1.749, 15.886], [8.585, 4.64, 15.658], [9.152, 0.224, 19.284], [6.911, 3.393, 12.578], [4.005, 2.983, 15.07], [1.743, 3.133, 16.117], [4.247, 2.883, 13.734], [8.077, 3.756, 14.064], [6.179, 9.023, 18.096], [3.924, 6.014, 15.281], [9.781, 8.58, 16.762], [2.062, 4.237, 13.053], [6.276, 7.125, 16.135], [2.621, 10.274, 19.349], [2.961, 9.385, 18.346], [4.592, 4.052, 13.112], [9.469, 1.779, 15.674], [0.243, 1.299, 15.615], [5.272, 2.069, 16.304]]}, "structure_after_r2SCAN": {"cell_angstrom": [10.5, 10.5, 29.0], "elements": "O O Si Si O O O O O Si O O O Si Si Si O O Si O Si O O Si O Si O Si O O O O O O O Si Si O Si O Si Si Si O O O Si Si O Si O O O O Si O O Si O O O O O O Si O O O O O Si O Hf O O O O Hf Hf Hf O O O O O Hf O Hf O Hf O O O O Hf Hf O O Hf O O O Hf Hf Hf O O O O Hf O O Hf O O Hf Hf O O O O O O O O Hf O Hf O O O O Hf O O O Hf Hf O Hf O O Hf O O B B O O O O O B Ti O O B O O B O O B O Ti", "tags": "010111000101001111101011001110110110000000100001010000011011101101010011221212221111212121112222121211121222112221121122122111121112122122211212111111111111111111111", "positions_angstrom": [[4.548, 9.423, 6.432], [9.857, 3.495, 9.489], [1.286, 8.733, 9.041], [0.63, 2.561, 9.907], [4.033, 1.835, 13.143], [3.458, 1.021, 10.735], [8.358, 1.677, 8.603], [8.595, 7.397, 7.896], [8.01, 4.345, 7.708], [4.543, 6.441, 10.424], [7.079, 8.586, 5.943], [0.339, 1.496, 11.085], [4.397, 6.359, 8.819], [4.321, 5.8, 7.323], [5.499, 8.629, 12.23], [3.491, 0.572, 12.288], [8.848, 8.643, 10.161], [9.064, 4.769, 12.736], [9.533, 5.95, 11.76], [0.946, 1.65, 8.585], [9.349, 7.329, 9.322], [2.76, 8.645, 8.354], [5.932, 1.19, 9.83], [5.587, 4.11, 11.693], [8.089, 6.135, 5.717], [7.242, 4.876, 6.363], [7.098, 9.018, 12.14], [4.472, 1.91, 9.863], [4.605, 9.944, 12.522], [6.336, 0.711, 5.461], [4.914, 7.962, 10.859], [3.151, 5.864, 11.041], [6.229, 2.314, 7.5], [5.18, 7.591, 13.43], [5.846, 0.602, 15.915], [0.662, 1.818, 6.974], [0.393, 9.435, 6.367], [3.767, 2.085, 8.434], [6.037, 2.273, 5.902], [2.039, 2.406, 6.398], [8.977, 3.139, 8.172], [6.831, 1.205, 8.501], [0.679, 10.497, 11.603], [0.237, 0.528, 6.068], [6.647, 10.227, 7.88], [4.456, 2.57, 5.762], [3.451, 2.866, 7.017], [8.679, 8.772, 11.777], [1.895, 8.942, 5.925], [1.908, 4.899, 11.433], [9.952, 2.892, 6.889], [6.951, 3.549, 5.391], [3.434, 4.455, 7.299], [9.718, 8.455, 5.774], [8.378, 7.651, 6.309], [4.8, 3.334, 10.515], [1.755, 3.639, 10.4], [3.227, 8.516, 6.78], [9.783, 9.907, 12.227], [0.62, 5.844, 11.519], [1.953, 0.135, 12.647], [3.613, 6.975, 6.452], [5.783, 5.58, 11.048], [6.339, 3.302, 15.306], [6.135, 9.835, 6.382], [8.906, 6.06, 10.242], [0.512, 7.299, 9.218], [9.167, 7.38, 12.468], [0.296, 9.447, 7.98], [5.799, 5.492, 6.757], [4.639, 7.413, 14.954], [1.268, 9.528, 10.436], [1.039, 0.35, 21.673], [4.874, 9.104, 21.194], [0.136, 9.145, 17.047], [-0.329, 0.354, 23.146], [0.688, 7.422, 19.564], [8.876, 2.099, 22.773], [1.039, 7.35, 21.672], [8.876, 9.098, 22.776], [8.909, 7.188, 18.437], [5.994, 3.821, 19.673], [3.817, 8.732, 15.459], [2.295, 0.918, 15.5], [4.919, 7.353, 23.152], [6.984, 7.468, 17.501], [7.731, 0.349, 23.201], [4.875, 5.588, 19.146], [2.151, 2.1, 21.389], [-0.176, 5.672, 18.919], [0.74, 3.846, 19.586], [8.27, 9.183, 16.874], [-0.328, 7.352, 23.146], [7.731, 3.85, 23.2], [3.624, 9.098, 22.777], [6.288, 7.35, 21.678], [6.356, 5.48, 17.693], [10.124, 5.606, 21.188], [1.968, 3.503, 17.868], [7.399, 2.1, 21.389], [3.387, 0.458, 19.554], [8.921, 4.01, 18.468], [7.458, 3.949, 16.929], [1.039, 3.85, 21.672], [4.482, 8.974, 19.116], [7.73, 7.349, 23.202], [4.92, 0.352, 23.15], [7.4, 5.601, 21.388], [0.799, 1.905, 17.971], [4.788, 2.241, 19.131], [7.402, 9.099, 21.39], [4.92, 3.852, 23.152], [3.623, 5.599, 22.778], [6.222, 2.326, 17.652], [1.133, 5.288, 17.482], [3.624, 2.098, 22.778], [7.041, 0.37, 17.569], [3.714, 7.195, 18.863], [10.125, 9.104, 21.189], [4.873, 5.604, 21.194], [3.512, 4.083, 19.09], [-0.329, 3.851, 23.144], [2.479, 3.851, 23.2], [6.151, 7.381, 19.515], [8.603, 1.922, 16.742], [9.742, 2.205, 19.002], [3.701, 2.3, 17.386], [6.288, 0.349, 21.678], [6.024, 0.496, 19.438], [9.5, 7.772, 15.427], [0.594, 6.138, 14.661], [2.479, 0.349, 23.2], [2.11, 4.898, 14.764], [10.124, 2.105, 21.187], [2.152, 9.1, 21.386], [1.024, 10.415, 19.493], [8.875, 5.6, 22.774], [6.288, 3.85, 21.678], [4.873, 2.105, 21.194], [2.108, 9.496, 15.91], [8.743, 2.263, 14.345], [2.478, 7.35, 23.199], [9.955, 9.005, 19.018], [2.151, 5.6, 21.387], [1.088, 8.459, 14.61], [0.239, 7.421, 14.836], [1.254, 1.792, 15.565], [8.35, 4.789, 15.448], [8.833, 0.333, 18.967], [6.882, 3.462, 12.37], [3.741, 3.296, 14.927], [1.375, 3.176, 15.791], [4.076, 3.121, 13.612], [7.963, 3.831, 13.86], [5.888, 9.157, 17.733], [3.592, 6.163, 15.096], [9.487, 8.734, 16.364], [2.018, 4.286, 12.942], [5.981, 7.246, 15.845], [2.292, 10.403, 18.952], [2.666, 9.541, 17.938], [4.566, 4.192, 12.948], [9.276, 1.824, 15.506], [0.007, 1.23, 15.443], [5.026, 2.179, 15.956]]}, "run_times": ["melt and quench of 2 cells with the learned potential PET-MAD, 64 runs (165 atoms): 2,406 to 5,073 s each on 4 vCPUs (AMD EPYC, Intel Xeon).", "r²SCAN relaxation, 128 runs (165 atoms): 118 to 1,093 s each on 16 vCPUs (AMD EPYC, Intel Xeon).", "HSE06 single point, 4 runs (165 atoms): 463 to 652 s each on 16 vCPUs (AMD EPYC, Intel Xeon)."]}